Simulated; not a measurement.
{"formula": "Mg14SnSb", "space_group": "P-6m2", "property": "electric field gradients and quadrupole couplings", "method": {"name": "r²SCAN", "program": "dft", "known_error": "In our tests on 74 crystals, 83 quadrupole couplings of various elements lay typically 10% from the measured ones, and within 25% four times in five, though small ones can be far off."}, "notes": ["The gradients are for atoms at rest. Vzz is the tensor's principal value of largest size. A coupling is the size of eQVzz/h, for the isotope's tabulated quadrupole moment Q (Stone, IAEA, INDC(NDS)-0833, 2021). A site's number counts its element's sites in the structure's order.", "Spin–orbit coupling is left out, which can move the gradients at and beside Sn and Sb. In our tests it moved some heavy elements' by next to nothing, and Bi's in Bi₂Se₃ by over half."], "caution": "Some of these results are doubtful; see the notes after them.", "structure": {"cell": {"a": 6.335, "c": 10.385}, "sites": [["Mg", "2g", 0, 0, 0.2501], ["Mg", "3j", 0.8338, 0.1662, 0], ["Mg", "3k", 0.8341, 0.1659, 0.5], ["Mg", "6n", 0.5019, 0.4981, 0.249], ["Sn", "1c", "1/3", "2/3", 0], ["Sb", "1d", "1/3", "2/3", 0.5]], "relaxed_in": "r²SCAN", "starting_structure": "a calculated one from the Alexandria database"}, "values": {"sites": {"Mg1": {"Vzz_1e21_V_per_m2": 0.06, "asymmetry": 0.0, "isotope": "25Mg", "quadrupole_coupling_size_MHz": 0.277, "highest_NQR_line_MHz": 0.083}, "Mg2": {"Vzz_1e21_V_per_m2": 0.44, "asymmetry": 0.64, "isotope": "25Mg", "quadrupole_coupling_size_MHz": 2.12, "highest_NQR_line_MHz": 0.597}, "Mg3": {"Vzz_1e21_V_per_m2": 0.87, "asymmetry": 0.26, "isotope": "25Mg", "quadrupole_coupling_size_MHz": 4.18, "highest_NQR_line_MHz": 1.24}, "Mg4": {"Vzz_1e21_V_per_m2": -0.51, "asymmetry": 0.91, "isotope": "25Mg", "quadrupole_coupling_size_MHz": 2.47, "highest_NQR_line_MHz": 0.662}, "Sn": {"Vzz_1e21_V_per_m2": null}, "Sb": {"Vzz_1e21_V_per_m2": 7.07, "asymmetry": 0.0, "Vzz_axis": "along c", "isotope": "121Sb", "quadrupole_coupling_size_MHz": 92.9, "highest_NQR_line_MHz": 27.9}}}, "ground_state": {"method": "r²SCAN", "program": "dft", "energy_above_hull_meV_per_atom": 74, "magnetic_order": "none"}, "notes_on_the_results": {"notes": ["In 10²¹ V/m², Vzz comes out as +3.42 (asymmetry 0.00) at Sn. That isn't given as a value, since it changes much with the k-points.", "At Sb, a coarser mesh of k-points changes the gradient by 18%.", "By Löwdin's projections, Sb's p orbital along the axis of Vzz holds 1.52 electrons, and the two across it 1.59 each on average. These counts move charge from anions to cations, so they compare only between sites with like neighbours, and to about 0.03 electron. In our tests an imbalance of under 0.2 electron followed the gradient poorly.", "At Mg1, Mg2, Mg3 and Mg4, a coarser mesh of k-points may change the gradient by up to a quarter, or by 0.04 × 10²¹ V/m² where it is small.", "Where the asymmetry is near 1, Vzz's sign and axis say little.", "The remaining notes are on the crystal's structure and ground state.", "Learned potentials relaxed some other structures of this formula and put them higher, and DFT didn't calculate them, so one may still be lower."]}, "run_times": {"this_property": ["r²SCAN single point with electric field gradients (16 atoms, 600 k-points): 20 s on 16 vCPUs (AMD EPYC).", "r²SCAN single point with electric field gradients (16 atoms, 320 k-points): 26 s on 4 vCPUs (AMD EPYC).", "r²SCAN single point (16 atoms, 847 k-points): 25 s on 16 vCPUs (AMD EPYC).", "Together these used 14 vCPU-minutes."]}}